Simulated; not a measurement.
{"material": "amorphous SiO₂/largely crystalline HfO₂ with an oxide layer of 50% Po and 50% Th", "family": "dipole layers between amorphous silica and largely crystalline hafnia", "design": {"dopant": "Th", "codopant": "Po", "share": 50}, "added_cations_1e14_per_cm2": {"Po": 3.63, "Th": 3.63}, "method": "Learned potentials made this structure. NEP89 quenched the two films, and PET-MAD relaxed them, and then, with every mass set to 25 u, melted the middle of the stack at 5000 K, held it at 3200 K for 4.5 ps, cooled it to 1400 K in 9 ps and then to 100 K, and relaxed it. r²SCAN at 500 eV (PAW, Γ point, dipole correction) then relaxed it for up to 12 steps, towards 0.12 eV/Å. Atoms tagged 0 stayed where the potentials put them, and those tagged 2 moved as one body. The undoped stacks' and crystalline oxides' values were calculated beforehand in the DFT code, with the same PAW files. A threshold shift is the vacuum step of a blank, which is the same stack with a layer of HfO₂, less this stack's.", "check_against_measurements": "This method missed its check: for six elements, differences between mean shifts were 0.32 V off, where 0.25 was allowed and predicting no change gives 0.44. That supports a large change's direction, and not its size. The other quantities are unchecked. No measured shift was compared for Po. No measured shift was compared for Th.", "limits": "There is no silicon channel, gate metal or fixed charge, and the layer was put at the interface by hand. The potentials have no explicit long-range electrostatics. PET-MAD's energies favour large dipoles more than r²SCAN's do, so it probably exaggerates differences between layers. The slab's free faces can set its gap. The melt's height is fixed by an assumed volume for each oxide, which the added thickness mostly repeats.", "note": "This is one small glass. Its step scatters from glass to glass by 0.6 to 1.2 V, depending on the layer, so only the mean of many is a prediction. A state's shares are as the DFT code divides it among the atoms, and another division would give other shares.", "zero_of_the_shifts": "The blank only adds HfO₂ to HfO₂, which should shift nothing, yet its vacuum step lies 0.26 ± 0.05 V from that of the stack with no layer, for an unknown cause. So the zero of these shifts is unsure by about that much, and those from the blank were mostly more negative than the measured ones.", "threshold_shift_of_all_cells_V": {"mean": -0.834, "standard_error": 0.07, "cells": 127, "mean_from_the_stack_with_no_layer": -0.569}, "r2SCAN": {"vacuum_step_hafnia_less_silica_eV": -1.46, "slab_gap_eV": 3.447, "highest_filled_state_shares": {"Si": 0.0, "O": 0.96, "Hf": 0.04, "Th": 0.0, "Po": 0.0}, "lowest_empty_state_shares": {"Si": 0.01, "O": 0.47, "Hf": 0.04, "Th": 0.05, "Po": 0.43}, "threshold_shift_V": 0.067, "largest_force_left_eV_per_angstrom": 0.352, "dopants": {"Po": {"effective_coordination_number": 3.9, "oxygen_bond_angstrom": 2.124, "share_of_its_oxygens_on_Si": 0.11, "share_of_its_oxygens_on_Hf": 0.78}, "Th": {"effective_coordination_number": 5.45, "oxygen_bond_angstrom": 2.339, "share_of_its_oxygens_on_Si": 0.57, "share_of_its_oxygens_on_Hf": 0.52}}, "Si_O_Si_bridges": 40, "oxygens_on_one_Si": 16, "O_O_bonds": 0}, "structure_from_the_learned_potentials": {"cell_angstrom": [10.5, 10.5, 30.0], "elements": "Si O O O O O O O O O Si Si O Si O O O O O Si O O Si Si Si O O Si O O O O O Si Si Si Si O O O Si O Si O O Si O Si O O O O O O O Si Si O O Si O Si Si O O Si O O O O O Si Hf Hf O Hf Hf O O O Hf O Hf O O O O O O O O O O O Hf Hf O O O O O O O O O O O Hf O O O Hf O Hf Hf O Hf O O Hf O Hf Hf O O Hf O O Hf O O Hf Hf O Hf O O O Hf O Hf O O Hf Th O O O O O O O Po O O O O O Th O Po Po Po Th O O O Th", "tags": "010010000000111110100001100110100011110101010110101010110010011000011110111212122212222222211122112221121221121212111212122211122111212111121221111111111111111111111111", "positions_angstrom": [[1.001, 0.464, 6.38], [0.488, 9.427, 10.404], [0.733, 9.462, 5.753], [10.414, 1.648, 6.038], [4.295, 10.459, 12.941], [9.079, 9.995, 8.717], [3.467, 5.588, 7.592], [7.79, 6.24, 5.392], [2.524, 7.428, 5.767], [0.857, 7.606, 7.705], [3.625, 1.691, 6.843], [9.263, 5.832, 5.974], [1.87, 5.191, 11.704], [2.834, 2.425, 15.969], [0.479, 7.274, 15.009], [8.857, 10.417, 18.478], [7.333, 6.571, 11.716], [1.061, 4.887, 7.941], [10.382, 1.414, 10.073], [0.24, 6.236, 8.334], [2.949, 3.075, 7.33], [9.174, 3.035, 8.071], [0.988, 7.881, 6.102], [7.437, 4.996, 11.34], [2.739, 3.855, 11.314], [4.939, 6.402, 5.444], [7.831, 2.153, 6.014], [0.236, 2.427, 11.256], [0.225, 6.401, 9.935], [4.55, 7.909, 7.524], [4.998, 1.853, 10.298], [6.599, 3.22, 8.071], [0.977, 0.293, 7.986], [2.572, 4.368, 8.204], [9.178, 9.91, 14.354], [0.031, 10.495, 9.297], [0.33, 5.402, 11.226], [7.474, 8.974, 10.561], [10.41, 6.859, 5.382], [5.454, 8.346, 12.156], [3.802, 6.824, 6.559], [7.623, 2.352, 10.287], [9.294, 2.764, 6.448], [8.05, 4.828, 9.825], [5.089, 1.95, 6.176], [6.484, 7.787, 11.073], [3.011, 4.071, 9.723], [7.906, 3.385, 9.048], [1.839, 2.507, 11.489], [3.947, 0.714, 8.077], [6.493, 1.944, 12.59], [9.305, 6.053, 7.599], [3.893, 3.818, 12.403], [6.349, 5.993, 7.554], [10.223, 6.267, 12.425], [6.203, 2.544, 11.11], [7.565, 9.588, 9.048], [6.233, 4.165, 5.617], [2.775, 8.506, 12.029], [6.339, 5.727, 5.947], [6.504, 0.295, 8.822], [4.945, 0.528, 9.342], [4.148, 9.302, 11.835], [2.498, 0.951, 5.932], [7.126, 8.416, 8.028], [6.422, 2.822, 6.484], [9.533, 4.225, 5.722], [10.306, 3.94, 10.788], [5.667, 7.149, 9.83], [6.491, 2.973, 14.933], [4.392, 9.836, 10.292], [5.906, 7.376, 8.259], [1.673, 2.178, 20.672], [5.405, 5.144, 20.545], [7.508, 1.758, 20.402], [8.802, 7.012, 24.189], [3.453, 4.268, 18.573], [1.799, 8.266, 22.605], [3.583, 9.112, 20.836], [1.802, 0.291, 22.8], [3.551, 9.678, 23.089], [5.301, 8.266, 22.607], [7.055, 6.431, 18.31], [0.054, 5.862, 24.613], [3.551, 3.055, 24.56], [8.802, 5.539, 22.803], [0.051, 8.302, 24.562], [5.3, 3.015, 22.604], [7.047, 3.054, 24.559], [7.051, 8.304, 24.564], [3.553, 0.615, 24.613], [6.321, 6.908, 20.296], [5.142, 3.249, 19.418], [5.359, 0.159, 19.414], [3.552, 4.427, 23.089], [0.051, 9.676, 23.091], [5.139, 5.575, 18.538], [3.467, 1.586, 21.069], [0.052, 3.053, 24.558], [7.05, 0.614, 24.618], [1.802, 3.016, 22.604], [7.03, 5.241, 16.544], [0.069, 4.327, 20.767], [3.552, 5.864, 24.616], [8.45, 5.198, 19.061], [8.8, 8.266, 22.607], [5.303, 0.29, 22.799], [8.779, 3.382, 20.313], [10.133, 1.709, 20.61], [5.3, 5.541, 22.8], [7.08, 4.272, 21.065], [7.051, 9.677, 23.093], [8.64, 8.554, 13.572], [1.803, 7.011, 24.187], [5.363, 1.69, 20.58], [8.081, 0.592, 14.148], [7.459, 9.635, 17.172], [8.8, 0.29, 22.804], [6.319, 8.432, 18.318], [5.302, 1.762, 24.187], [7.147, 9.629, 21.032], [8.801, 1.762, 24.189], [5.301, 7.012, 24.189], [7.05, 5.865, 24.613], [10.433, 7.171, 18.864], [5.504, 8.834, 20.227], [8.325, 7.561, 17.008], [0.052, 0.614, 24.614], [1.802, 1.763, 24.187], [1.613, 0.442, 19.47], [9.355, 9.697, 15.993], [8.794, 0.174, 20.439], [7.05, 4.427, 23.088], [9.469, 2.973, 18.317], [0.052, 4.427, 23.088], [2.533, 1.061, 16.76], [2.158, 5.714, 18.634], [9.025, 3.081, 15.47], [10.362, 7.799, 16.889], [1.804, 5.541, 22.797], [8.312, 2.604, 13.596], [3.547, 8.305, 24.559], [8.8, 3.016, 22.605], [0.252, 5.224, 18.849], [0.486, 1.158, 17.554], [6.034, 4.172, 11.208], [2.662, 5.397, 14.866], [0.13, 10.102, 13.71], [3.806, 2.153, 14.695], [5.707, 6.334, 14.11], [8.139, 4.348, 12.646], [10.442, 9.5, 20.936], [1.596, 8.889, 19.823], [1.772, 3.048, 18.865], [0.035, 5.564, 16.817], [1.32, 3.037, 15.804], [9.943, 2.143, 12.622], [6.579, 8.834, 15.371], [4.615, 4.457, 14.359], [3.528, 4.625, 20.897], [7.522, 3.217, 16.838], [0.687, 5.108, 14.912], [7.476, 7.1, 14.71], [0.622, 8.417, 12.362], [3.759, 3.588, 16.714], [0.977, 9.278, 17.676], [6.567, 0.774, 16.576], [5.622, 0.661, 14.475]]}, "structure_after_r2SCAN": {"cell_angstrom": [10.5, 10.5, 30.0], "elements": "Si O O O O O O O O O Si Si O Si O O O O O Si O O Si Si Si O O Si O O O O O Si Si Si Si O O O Si O Si O O Si O Si O O O O O O O Si Si O O Si O Si Si O O Si O O O O O Si Hf Hf O Hf Hf O O O Hf O Hf O O O O O O O O O O O Hf Hf O O O O O O O O O O O Hf O O O Hf O Hf Hf O Hf O O Hf O Hf Hf O O Hf O O Hf O O Hf Hf O Hf O O O Hf O Hf O O Hf Th O O O O O O O Po O O O O O Th O Po Po Po Th O O O Th", "tags": "010010000000111110100001100110100011110101010110101010110010011000011110111212122212222222211122112221121221121212111212122211122111212111121221111111111111111111111111", "positions_angstrom": [[1.001, 0.464, 6.38], [0.492, 9.365, 10.372], [0.733, 9.462, 5.753], [10.414, 1.648, 6.038], [4.144, 10.465, 12.838], [9.079, 9.995, 8.717], [3.467, 5.588, 7.592], [7.79, 6.24, 5.392], [2.524, 7.428, 5.767], [0.857, 7.606, 7.705], [3.625, 1.691, 6.843], [9.263, 5.832, 5.974], [1.78, 5.176, 11.745], [2.706, 2.275, 15.835], [0.281, 7.118, 14.88], [8.814, 9.861, 18.378], [7.234, 6.554, 11.752], [1.061, 4.887, 7.941], [10.408, 1.357, 10.113], [0.24, 6.236, 8.334], [2.949, 3.075, 7.33], [9.174, 3.035, 8.071], [0.988, 7.881, 6.102], [7.353, 4.986, 11.314], [2.733, 3.895, 11.347], [4.939, 6.402, 5.444], [7.831, 2.153, 6.014], [0.254, 2.406, 11.262], [0.214, 6.393, 9.936], [4.55, 7.909, 7.524], [4.957, 1.834, 10.263], [6.599, 3.22, 8.071], [0.977, 0.293, 7.986], [2.572, 4.368, 8.204], [9.064, 9.823, 14.256], [0.039, 10.463, 9.293], [0.258, 5.35, 11.196], [7.476, 8.961, 10.557], [10.41, 6.859, 5.382], [5.449, 8.412, 12.146], [3.802, 6.824, 6.559], [7.619, 2.341, 10.274], [9.294, 2.764, 6.448], [8.032, 4.837, 9.828], [5.089, 1.95, 6.176], [6.46, 7.803, 11.067], [2.984, 4.11, 9.745], [7.906, 3.385, 9.048], [1.851, 2.526, 11.515], [3.947, 0.714, 8.077], [6.447, 1.868, 12.497], [9.305, 6.053, 7.599], [3.887, 3.915, 12.44], [6.349, 5.993, 7.554], [10.082, 6.187, 12.374], [6.17, 2.526, 11.046], [7.565, 9.588, 9.048], [6.233, 4.165, 5.617], [2.759, 8.402, 11.958], [6.339, 5.727, 5.947], [6.504, 0.295, 8.822], [4.937, 0.504, 9.324], [4.086, 9.274, 11.77], [2.498, 0.951, 5.932], [7.126, 8.416, 8.028], [6.422, 2.822, 6.484], [9.533, 4.225, 5.722], [10.282, 3.886, 10.729], [5.654, 7.153, 9.829], [6.368, 2.802, 14.83], [4.373, 9.788, 10.233], [5.906, 7.376, 8.259], [1.773, 1.626, 20.488], [5.494, 4.764, 20.354], [7.556, 1.27, 20.35], [8.862, 6.52, 23.986], [3.322, 4.005, 18.56], [1.858, 7.774, 22.402], [3.616, 8.709, 20.57], [1.861, -0.201, 22.597], [3.611, 9.186, 22.886], [5.361, 7.774, 22.404], [6.897, 6.116, 17.994], [0.114, 5.37, 24.41], [3.611, 2.563, 24.357], [8.861, 5.047, 22.6], [0.111, 7.81, 24.359], [5.359, 2.523, 22.401], [7.107, 2.562, 24.356], [7.11, 7.812, 24.362], [3.612, 0.123, 24.41], [6.401, 6.52, 20.058], [5.195, 2.901, 19.163], [5.62, -0.223, 19.099], [3.611, 3.935, 22.886], [0.111, 9.184, 22.888], [4.974, 5.298, 18.434], [3.595, 1.079, 20.834], [0.112, 2.561, 24.355], [7.11, 0.122, 24.415], [1.861, 2.524, 22.401], [6.644, 5.04, 16.291], [-0.081, 4.04, 20.538], [3.612, 5.372, 24.413], [8.332, 4.749, 18.617], [8.86, 7.774, 22.404], [5.363, -0.202, 22.596], [8.803, 2.886, 20.058], [10.19, 1.28, 20.365], [5.36, 5.049, 22.597], [7.143, 3.826, 20.834], [7.11, 9.185, 22.89], [8.48, 8.519, 13.44], [1.862, 6.519, 23.984], [5.457, 1.337, 20.302], [8.028, 0.551, 14.061], [7.217, 9.489, 17.174], [8.86, -0.202, 22.601], [6.047, 8.027, 18.04], [5.362, 1.27, 23.984], [7.198, 9.132, 20.833], [8.861, 1.27, 23.986], [5.36, 6.52, 23.986], [7.109, 5.373, 24.41], [10.232, 7.057, 18.787], [5.528, 8.43, 19.998], [8.128, 7.376, 16.802], [0.112, 0.122, 24.411], [1.862, 1.271, 23.984], [1.695, -0.005, 19.244], [9.201, 9.554, 15.893], [8.846, -0.311, 20.314], [7.11, 3.935, 22.886], [9.222, 2.3, 18.084], [0.112, 3.935, 22.885], [2.457, 0.85, 16.543], [2.01, 5.465, 18.687], [8.891, 3.116, 15.354], [10.17, 7.644, 16.714], [1.864, 5.049, 22.594], [8.241, 2.55, 13.512], [3.607, 7.813, 24.356], [8.86, 2.524, 22.402], [0.066, 5.168, 18.775], [0.425, 0.817, 17.384], [5.974, 4.146, 11.103], [2.518, 5.302, 14.858], [0.042, 9.994, 13.652], [3.706, 2.099, 14.572], [5.465, 6.426, 14.073], [8.013, 4.318, 12.628], [10.557, 9.09, 20.753], [1.625, 8.493, 19.555], [1.785, 2.619, 18.78], [-0.022, 5.436, 16.74], [1.186, 2.871, 15.691], [9.948, 2.171, 12.634], [6.448, 8.868, 15.281], [4.561, 4.44, 14.481], [3.602, 4.184, 20.723], [7.403, 2.99, 16.731], [0.582, 4.947, 14.833], [7.265, 7.106, 14.541], [0.59, 8.309, 12.301], [3.604, 3.41, 16.653], [0.985, 8.942, 17.45], [6.645, 0.782, 16.552], [5.522, 0.616, 14.349]]}, "run_times": ["melt and quench of 2 cells with the learned potential PET-MAD, 64 runs (168 atoms): 4,283 to 6,099 s each on 4 vCPUs (AMD EPYC).", "r²SCAN relaxation, 128 runs (168 atoms): 510 to 3,477 s each on 16 vCPUs (AMD EPYC, Intel Xeon).", "HSE06 single point, 4 runs (168 atoms): 760 to 1,526 s each on 16 vCPUs (AMD EPYC, Intel Xeon)."]}